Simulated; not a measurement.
{"step": "Ni(Me-amd)* + H* → Ni* + HMe-amd*", "abbreviations": {"HMe-amd": "N,N'-dimethylacetamidine, C4H10N2", "Me-amd": "N,N'-dimethylacetamidinate, C4H9N2"}, "face": "Ni₂Al₃(10-11)", "about": "Part of a network of reactions for the thermal atomic layer deposition of Ni2Al3 on itself. The slab was cut from the crystal at rev-vdW-DF2's lattice (a = 4.023, c = 4.895 Å), and is 8.5 Å thick, with its lowest 56% of atoms held and Al outermost. In rev-vdW-DF2 it had the lowest surface energy of 27 endings of 9 low-index faces that aren't polar, each in its smallest cell, at chemical potentials midway between those of the film's equilibria with its two neighbouring solids. In rev-vdW-DF2's tests of this slab with Cl, CO and an adatom, a finer k-mesh than the energies' moved an energy of adsorption by up to 0.01 eV (0.9%), a wider cell (where the site was the same) by 0.01 eV (0.9%), and more held layers by 0.04 eV (2.9%), where the percentages are of those energies' mean size.", "method": "Plane-wave PAW DFT in our DFT code. rev-vdW-DF2 made the structures and vibrations, from starts that learned potentials proposed, and r²SCAN+rVV10, optB88-vdW and RPBE are single points on those structures. optB88-vdW is close kin to rev-vdW-DF2, so their agreement shows little, and RPBE has no dispersion, so it binds large fragments too weakly. A star marks what is adsorbed. Each fragment is alone in its cell on a clean face, where a film that grows is crowded and rough. Energies are electronic, with no zero-point energy unless they say so. The slab is Al60Ni30, with its lowest 50 atoms held, in a cell of 1.21 nm² by 27.5 Å, with a dipole correction. Its k-mesh is 2×2 shifted for structures and 3×3 for energies, which are extrapolated from a Gaussian smearing of 0.2 eV. Each energy had a search for lower electronic states. rev-vdW-DF2's also tested for a magnet, and the other methods have spin only where it found one. Wavenumbers are with the slab held still, so by the reduced mass the stretch of a bond to one of its atoms is too low, by up to about half where that atom is much the lighter. Reactants and products are each at their lowest found, and apart, from runs that aren't among those timed here. Atoms count as bonded within 1.22 times the sum of their covalent radii plus 0.1 Å, and hollows of different stacking aren't told apart.", "search": "The learned potential PET-MAD began 32 scans, and refined the lowest, which it also tried at 24 other places. Another learned potential climbed from 32 copies of the lowest tops. DFT tried 2 of the lowest paths, and a lower one may exist. Moves between sites and conformers are taken to be faster than the step. One calculator jumped between all these structures, which is the likely cause of any warning on its trajectory's energy.", "known_errors": ["Against 15 barriers of small molecules on Ru, Rh, Ir and NiAl, derived from measurements (three are those of functionals that match molecular beams, one of them RPBE), the mean absolute error was 0.41 eV (46% of the mean size) in rev-vdW-DF2, 0.50 (55%) in r²SCAN+rVV10, 0.35 (39%) in optB88-vdW and 0.16 (18%) in RPBE. On average rev-vdW-DF2 put the 7 from the gas 0.56 eV (77%) too low, the 5 splittings on the surface 0.29 eV (31%) too low and the 3 recombinations 0.28 eV (22%) too high. In rev-vdW-DF2, 29 differences between them of over 0.2 eV (0.87 on average) were 58% off, and 86% had the right sign. So rev-vdW-DF2 missed our pass mark (0.2 eV and 25%, with differences under 50% off and 85% right in sign). RPBE met it. Trends between faces are barely tested. No measured case had a halogen, a precursor or a large ligand, or was on Mo or a silicide.", "In all 26 whole reactions that were checked against tabulated enthalpies (of metal halides, carbonyls and RuO₄), all four methods put the way from the gaseous precursor to the film too far uphill, by a mean 1.6 to 1.9 eV a molecule (47% to 57% of the mean size). Their spread doesn't show this error, and how it's shared among the steps is unknown.", "A random 162 steps were searched again on PET-MAD alone, about three times as hard and from another seed. In rev-vdW-DF2 its top was over 0.1 eV lower (about 14% of a typical barrier) in 24, and that much higher in 11. Only 10 of the lower ones were converged saddles that lead to the products, and those were at most 0.5 eV lower.", "As a test of the program alone, VASP made r²SCAN+rVV10 single points on the same structures for 1099 steps of smaller fragments without spin. Its barriers differed from our DFT code's by a mean 0.004 eV (0.6% of their mean size), and by at most 0.03."], "outcome": "The top is a saddle that was converged on DFT's forces, with a negative curvature along its mode. DFT relaxations from its two sides gave the structures before and after it. Those could stop at 0.05 eV/Å, so either may be a shelf and no true minimum.", "top_above_the_reactants_eV": {"rev-vdW-DF2": 1.59, "r²SCAN+rVV10": 1.72, "optB88-vdW": 1.68, "RPBE": 1.98, "range": "0.39 eV, 22% of their mean size (0.13 eV without RPBE)"}, "reaction_energy_eV": {"rev-vdW-DF2": 0.29, "r²SCAN+rVV10": 0.41, "optB88-vdW": 0.34, "RPBE": 0.43, "range": "0.14 eV, 38% of their mean size (0.12 eV without RPBE)", "signs": "agree"}, "rates": {"about": "By transition-state theory, at kT/h over the highest in free energy of the top and the two sides, with no tunnelling, diffusion or count of equivalent paths. Where two fragments meet, a constant is per site, and is to be multiplied by both coverages. The adsorbate's atoms vibrate harmonically on a rigid slab, with imaginary modes and those under 50 cm⁻¹ raised to that, which understates the entropy of what is loosely bound.", "°C": [200, 300, 400], "forward": {"rev-vdW-DF2_zero_point_change_to_the_top_eV": -0.06, "rev-vdW-DF2_prefactor_over_the_top_at_300_°C_per_s": "4.6e+11", "log10_rate_constant_per_s": {"rev-vdW-DF2": [-4.7, -1.8, 0.2], "r²SCAN+rVV10": [-6.1, -3.0, -0.8], "optB88-vdW": [-5.7, -2.6, -0.5], "RPBE": [-8.8, -5.3, -2.7], "range": [4.1, 3.5, 2.9], "range_without_RPBE": [1.4, 1.2, 1.0]}}, "backward": {"rev-vdW-DF2_zero_point_change_to_the_top_eV": -0.21, "rev-vdW-DF2_prefactor_over_the_top_at_300_°C_per_s": "8.5e+12", "log10_rate_constant_per_s": {"rev-vdW-DF2": [1.2, 3.3, 4.8], "r²SCAN+rVV10": [1.1, 3.2, 4.7], "optB88-vdW": [0.8, 3.0, 4.5], "RPBE": [-1.5, 1.1, 2.9], "range": [2.7, 2.2, 1.9], "range_without_RPBE": [0.4, 0.3, 0.3]}}}, "in_rev-vdW-DF2": {"apart": {"Ni(Me-amd)*": "Ni to 4 Al; N to 1 Al (×2)", "H*": "H to 1 Al", "Ni*": "Ni to 4 Al", "HMe-amd*": "N to 2 Al; C to 1 Al; N to 1 Al"}, "along_the_path": {"before": {"eV_against_the_top_on_the_structures_mesh": -1.47, "parting_Ni1–N12_Å": 1.99, "forming_N12–H17_Å": 3.51, "bonded": "Ni to 4 Al; N to 2 Al; C to 1 Al; N to 1 Al; H to 1 Al"}, "top": {"eV_against_the_top_on_the_structures_mesh": 0.0, "parting_Ni1–N12_Å": 2.11, "forming_N12–H17_Å": 1.52, "bonded": "Ni to 4 Al; N to 2 Al; C to 1 Al; N to 1 Al"}, "after": {"eV_against_the_top_on_the_structures_mesh": -0.8, "parting_Ni1–N12_Å": 2.89, "forming_N12–H17_Å": 1.04, "bonded": "Ni to 4 Al; N to 1 Al (×2); C to 1 Al"}}, "at_the_top": {"bonds_to_the_slab_Å": {"Ni1–Al(s)": [2.34, 2.35, 2.39, 2.43], "N6–Al(s)": [1.95, 2.18], "C7–Al(s)": [2.15], "N12–Al(s)": [2.04]}, "own_bonds_Å": {"C2–N6": 1.48, "N6–C7": 1.5, "C7–C8": 1.52, "Ni1–N12": 2.11, "C7–N12": 1.51, "N12–C13": 1.48, "Ni1–H17": 1.56}, "bader_charge_e": -3.45, "bader_charges_e": {"Ni1": -1.53, "C2": 0.29, "N6": -1.45, "C7": 0.01, "C8": 0.02, "N12": -1.09, "C13": 0.29}, "work_function_eV": {"clean": 3.87, "with_it": 3.59}, "largest_move_of_a_slab_atom_Å": 0.47, "wavenumbers_cm-1": "1140i 104 121 130 164 178 191 193 240 245 258 270 295 317 351 368 381 474 531 539 654 705 780 991 1013 1021 1056 1071 1090 1098 1129 1159 1350 1380 1382 1419 1428 1429 1439 1446 1456 1640 2898 2905 2908 2970 2971 2976 2981 3003 3012", "structure_Å": "Ni1 0.00 0.00 1.44; C2 2.59 -2.24 2.76; H3 3.51 -1.75 2.41; H4 2.06 -1.53 3.42; H5 2.88 -3.13 3.35; N6 1.77 -2.59 1.58; C7 0.40 -3.12 1.91; C8 0.41 -3.95 3.19; H9 -0.55 -4.46 3.34; H10 1.17 -4.74 3.09; H11 0.64 -3.37 4.10; N12 -0.58 -1.97 1.95; C13 -1.76 -2.17 2.81; H14 -1.50 -2.22 3.88; H15 -2.45 -1.32 2.66; H16 -2.28 -3.10 2.53; H17 0.12 -0.86 2.73; Al(s) -1.64 1.08 0.01; Al(s) 1.67 -1.02 0.08; Al(s) 0.97 1.70 0.15; Al(s) -0.98 -1.55 0.00; Al(s) 2.49 -3.55 0.04; Al(s) -0.25 -4.27 0.21"}}, "run_times": ["a search for a fragment's poses with the learned potential PET-MAD (106 atoms): 1,088 s on 16 vCPUs (Intel Xeon).", "a search for a step's saddles with the learned potential PET-MAD (107 atoms): 3,877 s on 16 vCPUs (Intel Xeon).", "rev-vdW-DF2 search for a saddle and its ends in our DFT code, with the learned potential PET-MAD choosing the steps, 2 runs (107 atoms): 918 to 2,321 s each on 16 vCPUs (Intel Xeon).", "rev-vdW-DF2 relaxation of a slab in our DFT code (90 atoms): 31 s on 16 vCPUs (AMD EPYC).", "rev-vdW-DF2 single point on a slab in our DFT code, with a search for lower electronic states, 3 runs (90 to 107 atoms): 22 to 898 s each on 16 vCPUs (AMD EPYC, Intel Xeon).", "r²SCAN+rVV10 single point on a slab in our DFT code, with a search for lower electronic states, 2 runs (90 to 107 atoms): 128 to 209 s each on 16 vCPUs (AMD EPYC, Intel Xeon).", "optB88-vdW single point on a slab in our DFT code, with a search for lower electronic states, 2 runs (90 to 107 atoms): 83 to 123 s each on 16 vCPUs (Intel Xeon).", "RPBE single point on a slab in our DFT code, with a search for lower electronic states, 2 runs (90 to 107 atoms): 35 to 205 s each on 16 vCPUs (AMD EPYC, Intel Xeon).", "searches for saddles and their ends with a learned potential, and not DFT (107 atoms): 8 s on one shared H100.", "rev-vdW-DF2 force constants of an adsorbate by finite differences in our DFT code, 3 runs (107 atoms): 442 to 1,357 s each on 16 vCPUs (AMD EPYC, Intel Xeon)."]}